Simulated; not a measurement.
{"formula": "Cr5Si3", "space_group": "I4/mcm", "property": "core-level shift in X-ray photoemission", "of": {"line": "Cr 2p", "reference": "chromium, in space group 229"}, "method": {"name": "r²SCAN without spin–orbit coupling, with a core electron lifted to the Fermi level on one atom in a supercell of 48 atoms, and the valence electrons relaxed (ΔSCF). Our own script subtracts the reference crystal's result", "program": "VASP 6.6.1", "known_error": "Our only tests on magnets were ten lines of Fe, Co, Ni, NiO, Co₃Sn₂S₂, CuBi₂O₄ and VN (to which r²SCAN gives moments), of which divalent Cu's lay 1.5 eV below the measured one, and the others from 0.7 below to 0.4 above, while in ionic oxides without moments most lines were about 1 eV too high."}, "notes": ["The sites of Cr are numbered as the structure lists them, and a value without a site is the mean over its atoms.", "A positive shift is a higher binding energy than the reference's. The initial-state part is from the level's depth in the ground state, and the screening part is positive where the hole is screened less well than in the reference. Satellites, vibrations and surfaces are left out.", "The level's depth is from the crystal's own cell, and the screening part from two runs of the supercell with the same settings, with the hole and without. There the hole's atom is a species of its own, and the others may have softer PAW files.", "The reference was calculated at its measured structure.", "The remaining notes are on the crystal's structure and ground state.", "A real form can lie above another if it is made at high pressure or temperature. DFT can also misrank two forms, as r²SCAN puts rutile above anatase, and hcp Co above bcc.", "r²SCAN puts the magnetic metals Cr, Fe and Co too low in energy beside many of their compounds, so one that has been made can seem unstable, most of all where that element is among its competing phases.", "r²SCAN can give a metal moments that are too large, or that the real one lacks, and can choose the wrong order."], "caution": "The crystal's structure or ground state is in some doubt; see the notes after the results.", "structure": {"cell": {"a": 9.171, "c": 4.637}, "sites": [["Cr", "4b", 0, 0.5, 0.25], ["Cr", "16k", 0.078, 0.2262, 0], ["Si", "4a", 0, 0, 0.25], ["Si", "8h", 0.1647, 0.6647, 0]], "relaxed_in": "r²SCAN", "starting_structure": "a measured one from the Crystallography Open Database"}, "values": {"binding_energy_from_the_fermi_level_eV": 573.78, "binding_energy_shift_eV": -0.48, "initial_state_part_eV": -0.49, "screening_part_eV": 0.0, "binding_energy_from_the_fermi_level_by_site_eV": {"Cr1": 573.96, "Cr2": 573.73}, "binding_energy_shift_by_site_eV": {"Cr1": -0.3, "Cr2": -0.53}, "initial_state_part_by_site_eV": {"Cr1": -0.32, "Cr2": -0.53}, "screening_part_by_site_eV": {"Cr1": 0.01, "Cr2": 0.0}, "counted_from": "the Fermi level", "reference_counted_from": "the Fermi level"}, "ground_state": {"method": "r²SCAN", "program": "our DFT code", "energy_above_hull_meV_per_atom": 26, "magnetic_order": "antiferromagnetic"}, "notes_on_the_results": {"notes": ["The spins were started in the crystal's antiferromagnetic order. The reference, chromium, is calculated with no moments allowed, so any shift includes what the moments themselves do. The calculated moment on Cr, if it is real, would split the line into a multiplet. That is left out, since the level is averaged over both spins, so a spectrum's tallest peak may lie elsewhere. The hole changes its atom's valence moment from 2.3 to 3.0 μB at Cr2. A real line then has satellites, and this is the energy of its best screened part.", "The remaining notes are on the crystal's structure and ground state.", "The crystal lies 26 meV per atom above another structure of this formula, one built by analogy with a form of Mn₅Si₃, in space group P6_3/mcm.", "In its magnetic order, a distortion strains the crystal by up to 0.6% and shifts atoms by up to 0.04 Å, which is averaged out in the structure that is given."]}, "run_times": {"this_property": ["VASP, r²SCAN ground state with its core levels, 2 runs: 15 s (1 atom, 26×26×26 k-mesh) and 23 min (16 atoms, 540 k-points, spin-polarised) on 16 vCPUs.", "VASP, r²SCAN ΔSCF core-level binding energy from a ground state and a core-hole run, 3 runs: from 8.5 min (32 atoms, 4×4×4 k-mesh) to 2.0 h (48 atoms, 48 k-points, spin-polarised) on 16 vCPUs, summing to 2.8 h.", "Together these used 52 vCPU-hours.", "Its runs, timed or not, include those on its reference."]}}